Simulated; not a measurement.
{"title": "HCl splitting its H–Cl bond, from starts over Ga and O, on bare β-Ga₂O₃(010)", "sort": "an etchant's dissociation", "process": "chemical etching, by neutral molecules or atoms in a vacuum, with no ions, light or solvent", "equation": "the surface + HCl(g) → Cl (on 2 Ga) + H (on 1 O)", "notation": "A star marks an atom that is bound to the rest of the solid, a dot a dangling bond, and (g) one molecule or atom in the gas.", "surface": "bare β-Ga₂O₃(010).", "molecules": ["HCl, hydrogen chloride"], "series": [{"series": "A molecule parts over two of the surface's atoms (the proton's relay: none; the surface: bare β-Ga₂O₃(010); the atoms to which its halves are drawn: Ga and O)", "what_changes": "the etchant", "here": "HCl"}, {"series": "A molecule parts over two of the surface's atoms (the etchant: HCl; the proton's relay: none; the atoms to which its halves are drawn: a cation and O)", "what_changes": "the surface and its site", "here": "bare β-Ga₂O₃(010); Ga and O"}, {"series": "A molecule parts over two of the surface's atoms (the etchant: HCl; the proton's relay: none; the surface: bare β-Ga₂O₃(010); the atoms to which its halves are drawn: Ga and O; the earlier steps' gas: HCl)", "what_changes": "the number of earlier steps on that atom", "here": "0"}], "method": {"slab": "The slab was cut from the bulk crystal, with 6 planes, of which the lowest 2 are held. Its back is bare and relaxed. For this record DFT relaxed all but the 40 held atoms of the slab's 120 (Ga₄₈O₇₂), in a periodic cell of 11.59 by 12.21 Å at 104° (1.37 nm²) that is 25 Å high. The cell's sides and the held atoms' places were set beforehand, with our DFT code, another plane-wave PAW code.", "dft": "Plane-wave PAW DFT in VASP 6.6.1, with a cutoff of 500 eV, the Γ point alone, Gaussian smearing of 0.01 eV and a dipole correction. Each gas is one molecule in a box, at the same cutoff. The PAW datasets are VASP's Cl_h, Ga_d, H_GW and O_GW_new, whose projectors are applied in real space on slabs. Structures were converged on r²SCAN+rVV10's own forces, to 0.03 eV/Å unless a doubt says otherwise, by our optimiser, in which a learned potential only chooses the next point. Each energy is then a single point from a fresh start, with its total moment held at a whole number. Where a closed shell on a slab had orbitals that polarise easily, or a narrow gap, a start with opposed moments was tried too, and a triplet if that won, if the gap was narrow or, in r²SCAN+rVV10, if one atom had filled and empty levels close together. A molecule with a small gap was tried at other total moments. Other methods began from r²SCAN+rVV10's moments, and on a slab kept an open shell's total. The lowest state is given, and that search can miss a lower one. The values in HSE06-D3(BJ), rev-vdW-DF2 and RPBE are such single points on r²SCAN+rVV10's structures, and not those methods' own minima or saddles. RPBE has no dispersion term, so can put a state that dispersion binds, as it does a large adsorbed molecule, far too high. Short launches in RPBE start each run, seed its spins, and print the charges of r²SCAN+rVV10's orbitals, which they then hold still. Their energies and forces, of which VASP can warn, aren't used. HSE06's exact exchange is on VASP's coarser grid (PRECFOCK = Fast), which by an estimate puts about 1% of such cases off by 0.02 to 0.05 eV, or over 10% of a small value.", "search": "Paths were searched with the potential PET-MAD (PET-MAD-S 1.6, learned from r²SCAN without spin), with D3(BJ) added. From 16 choices of reacting atoms it relaxed 80 poses with the bonds half made, tried to climb from 16 of them to saddles, and drove the bonds from 10 other starts, and found 10 paths, repeats included. The choices were of these sorts: over two bonded atoms; over two atoms that aren't bonded. One of the lowest paths was then tried in DFT. A lower path, or another reaction altogether, may exist. Any barrier between the gas and the path's start wasn't searched for in DFT. Beside those counts, a second search from 37 new starts, with another learned potential, offered DFT one further path.", "zero_point_terms": "They are harmonic, from the vibrations of 8 atoms at and around the reacting bonds, with all the others held. DFT's are from central differences of 0.03 Å, which soften the turning of an X–H, so that a free H₂'s or HF's reads up to about 200i cm⁻¹. "}, "known_errors": ["This sort of step hasn't been checked against measurements. Where 17 saddles from the same search were set against experiments, mostly for small molecules on silicon and metals, r²SCAN+rVV10's energy from the gas was off by 0.38 eV on average (70% of their mean size), and too low in 16. These checks, and any counts of repeated searches, are from calculations in our DFT code, another code. The quickest 26 of 28 steps that were searched afresh in both codes had the same sort of outcome, though in one a search found only a part of the path. Their r²SCAN+rVV10 barriers and other energies differed by a mean 0.018 eV (under 2%), and by at most 0.05 eV but for two reaction energies (0.13 and 0.28 eV), whose searches probably found different products. The other 2 weren't compared.", "In a random 44 steps with a whole barrier, a harder search from another seed moved that by a mean 0.04 eV (3%), and lowered no highest saddle by over 0.05 eV, but in two it found only a barrier 0.3 or 0.5 eV (5 or 48%) higher. Of eight with a partial or stray path, it lowered one by 1.05 eV (75% of those barriers' mean). Of 11 with no barrier, it gave a saddle in one. ", "Energies are electronic ones, extrapolated to no smearing, with no zero-point, thermal or entropy terms and no spin–orbit coupling. They hold for this slab and coverage, and the slab's size wasn't varied for this case."], "reacting_bonds": {"mechanism_searched": "The molecule's Cl is drawn towards Ga, but may end elsewhere. Its H is drawn towards O, but may end elsewhere.", "site_and_mechanism": "over two bonded atoms", "bonds_to_break": ["Cl121–H122"], "pairs_that_the_search_drew_together": ["Ga101–Cl121", "O113–H122"]}, "outcome": "No barrier was found along this path. DFT followed it downhill to the reacted state. It starts 0.17 eV below the reactants apart, with the gas's nearest atom 3.0 Å from one of the surface's.", "values": [{"quantity": "barrier from the path's start to its end", "definition": "No saddle was found, in r²SCAN+rVV10. The other methods didn't test that.", "eV": {"r²SCAN+rVV10": 0.0}}, {"quantity": "reaction energy", "definition": "The energy of the path's end less that of the reactants apart. It's negative where the step releases energy. The product is the minimum in which this path ends, and may not be the lowest.", "eV": {"r²SCAN+rVV10": -2.46, "HSE06-D3(BJ)": -2.44, "rev-vdW-DF2": -2.23, "RPBE": -1.81}, "agreement": "The slab's 3 methods with dispersion agree on the sign, and span 0.23 eV, or 9% of r²SCAN+rVV10's value. RPBE, without dispersion, has the same sign as r²SCAN+rVV10.", "zero_point_term_to_add_eV": {"r²SCAN+rVV10": 0.16}}, {"quantity": "reaction energy to the lowest product found", "definition": "The energy of the same bond's splitting, to the lowest product of a separate search over sites and conformers, which a learned potential proposed and DFT relaxed. No path to that product was calculated. This case's series take this value. Its route or site: over two bonded atoms. In it Ga101 is bonded to O113, O99, O110 and Cl121; O110 is bonded to H122, Ga101 and Ga88; Cl121 is bonded to Ga101 and Ga103; H122 is bonded to O110.", "eV": {"r²SCAN+rVV10": -2.79, "HSE06-D3(BJ)": -2.76, "rev-vdW-DF2": -2.46, "RPBE": -1.91}, "agreement": "The slab's 3 methods with dispersion agree on the sign, and span 0.33 eV, or 12% of r²SCAN+rVV10's value. RPBE, without dispersion, has the same sign as r²SCAN+rVV10."}], "states": {"about": "All of these are r²SCAN+rVV10's, unless a key names another method. An atom's number is its place in the cell, and a bonded neighbour is any atom within about 1.3 times the sum of the covalent radii, which at a saddle can be a mere contact. Energies count from the surface before the step, with any arriving gas far away. Stiff vibrations are the harmonic ones above 1300 cm⁻¹, of the atoms around the reacting bonds alone. A slab's gap and edges are those of the whole thin slab at its k-points, surface states and underside included, so they aren't the material's own. Where a molecule has no bound empty level, its LUMO is a state of its box. The dipole is the whole cell's, and is positive where its positive end is on top. Bader's charges are from VASP's smooth valence density, in basins that critic2 found, and in tests lay up to 0.23 e from those of our DFT code (about 6% of Si's, and 10% of H's). ", "in_order": [{"state": "the surface before the step", "is": "a minimum", "bonded_neighbours_Å": {"Ga101": "O110 1.73, O113 1.80, O99 1.84", "O113": "Ga101 1.80, Ga105 1.88, Ga87 2.13"}, "bader_charges_e": {"Ga101": 1.8, "O113": -1.23}, "gap_eV": {"r²SCAN+rVV10": 1.87, "HSE06-D3(BJ)": 3.06}, "band_edges_from_the_vacuum_eV": {"r²SCAN+rVV10": {"highest_filled": -6.44, "lowest_empty": -4.57}, "HSE06-D3(BJ)": {"highest_filled": -7.21, "lowest_empty": -4.16}}, "dipole_e_Å": -0.03}, {"state": "the arriving gas", "is": "a molecule of HCl", "lengths_Å": {"Cl121–H122": 1.28}, "stiff_vibrations_per_cm": [2979], "bonded_neighbours_Å": {"Cl121": "H122 1.28", "H122": "Cl121 1.28"}, "bader_charges_e": {"Cl121": -0.3, "H122": 0.3}, "homo_lumo_gap_eV": {"r²SCAN+rVV10": 7.79, "HSE06-D3(BJ)": 8.3}}, {"state": "the path's start", "is": "no minimum, but the point from which DFT's free relaxation began, as the potential's search placed it", "energy_eV": -0.17, "lengths_Å": {"Cl121–H122": 1.28, "Ga101–Cl121": 3.74, "O113–H122": 3.0}}, {"state": "the path's end", "is": "a minimum", "energy_eV": -2.46, "lengths_Å": {"Cl121–H122": 2.53, "Ga101–Cl121": 2.31, "O113–H122": 0.98}, "stiff_vibrations_per_cm": [3529], "bonded_neighbours_Å": {"Ga101": "O110 1.76, O99 1.86, O113 1.98, Cl121 2.31", "O113": "H122 0.98, Ga105 1.88, Ga101 1.98", "Cl121": "Ga101 2.31, Ga103 2.40", "H122": "O113 0.98"}, "bader_charges_e": {"Ga101": 1.83, "O113": -1.32, "Cl121": -0.56, "H122": 0.69, "sum over the atoms from the gas": 0.13}, "gap_eV": {"r²SCAN+rVV10": 1.91, "HSE06-D3(BJ)": 3.09}, "dipole_e_Å": 0.04, "other_bonds_since_the_reactants": "Ga103–Cl121 formed, and Ga87–O113 parted"}]}, "structures": {"about": "Positions in Å of the reacting groups and the atoms that hold them, with the vacuum along +z. The minima and saddles are r²SCAN+rVV10's. The slab is periodic in its plane, so two bonded atoms may be printed a cell apart.", "the path's start": "Ga87 1.34 1.87 12.34; O99 4.24 0.08 12.26; Ga101 4.40 1.43 13.51; Ga103 1.42 -1.45 13.46; Ga105 2.94 4.13 13.42; O110 6.02 1.96 13.83; O113 2.85 2.30 13.82; Cl121 4.24 1.68 17.24; H122 3.12 2.11 16.80", "the path's end": "Ga87 1.24 1.89 12.12; O99 4.21 0.06 12.32; Ga101 4.32 1.10 13.87; Ga103 1.62 -1.12 13.70; Ga105 2.98 4.29 13.40; O110 5.91 1.85 13.91; O113 3.04 2.58 14.17; Cl121 2.94 0.00 15.37; H122 2.19 2.29 14.58"}, "run_times": ["search for the step's paths with the learned potential PET-MAD and D3(BJ) (122 atoms): 1,451 s on 16 vCPUs (AMD EPYC).", "starts for a second search with the learned potential PET-MAD and D3(BJ) (122 atoms): 277 s on 8 vCPUs (AMD EPYC).", "searches for saddles and their ends with a learned potential, and not DFT (122 atoms): 33 s on one shared H100.", "single points on a second search's paths with the learned potential PET-MAD and D3(BJ) (122 atoms): 71 s on 4 vCPUs (Intel Xeon).", "r²SCAN+rVV10 relaxation in VASP, with the learned potential PET-MAD choosing the steps, 4 runs (120 to 122 atoms): 829 to 1,055 s each on 32 vCPUs (AMD EPYC, Intel Xeon).", "r²SCAN+rVV10 single point in VASP, after a rough start in RPBE, 6 runs (120 to 122 atoms): 468 to 952 s each on 32 vCPUs (AMD EPYC, Intel Xeon).", "r²SCAN+rVV10 relaxation of a molecule in VASP, with the learned potential PET-MAD choosing the steps (2 atoms): 57 s on 8 vCPUs (AMD EPYC).", "r²SCAN+rVV10 single point of a molecule in VASP, after a rough start in RPBE (2 atoms): 91 s on 8 vCPUs (AMD EPYC).", "r²SCAN+rVV10 search for saddles and their ends in VASP, with the learned potential PET-MAD choosing the steps (122 atoms): 5,976 s on 32 vCPUs (Intel Xeon).", "search for the lowest product with the learned potential PET-MAD and D3(BJ) (122 atoms): 383 s on 16 vCPUs (AMD EPYC).", "rev-vdW-DF2 single point in VASP, after a rough start in RPBE, 3 runs (120 to 122 atoms): 543 to 780 s each on 16 vCPUs (AMD EPYC, Intel Xeon).", "RPBE single point in VASP, after a rough start in RPBE, 3 runs (120 to 122 atoms): 455 to 508 s each on 16 vCPUs (AMD EPYC, Intel Xeon).", "HSE06-D3(BJ) single point in VASP, after a rough start in RPBE, 3 runs (120 to 122 atoms): 1,289 to 2,093 s each on 32 vCPUs (AMD EPYC).", "rev-vdW-DF2 single point of a molecule in VASP, after a rough start in RPBE (2 atoms): 48 s on 8 vCPUs (AMD EPYC).", "RPBE single point of a molecule in VASP, after a rough start in RPBE (2 atoms): 26 s on 8 vCPUs (AMD EPYC).", "HSE06-D3(BJ) single point of a molecule in VASP, after a rough start in RPBE (2 atoms): 37 s on 8 vCPUs (AMD EPYC).", "r²SCAN+rVV10 force constants by finite differences in VASP, 2 runs (120 to 122 atoms): 6,655 to 7,281 s each on 32 vCPUs (AMD EPYC, Intel Xeon).", "r²SCAN+rVV10 force constants by finite differences in VASP (2 atoms): 359 s on 8 vCPUs (AMD EPYC)."]}